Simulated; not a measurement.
{"step": "the O vacancy + H₂ → 2 H on its cations", "site": "a vacancy of O", "place": "0.5 Å into the amorphous InGaZnO₄ from interface 2, amorphous InGaZnO₄ over amorphous HfO₂", "stack": "amorphous HfO₂ on amorphous InGaZnO₄", "series": ["the reactions of one O vacancy (at O238, a vacancy of O) in a stack of amorphous HfO₂ on amorphous InGaZnO₄, by the reagent", "the step the O vacancy + H₂ → 2 H on its cations, at the O vacancy of amorphous InGaZnO₄ in a stack of amorphous HfO₂ on amorphous InGaZnO₄, by its depth at interface 2, amorphous InGaZnO₄ over amorphous HfO₂", "the O vacancy + H₂ → 2 H on its cations, at the vacancy that O238 leaves in a stack of amorphous HfO₂ on amorphous InGa₃Zn₂O₈, and in stacks made from the same glass, by the channel's share of In among In and Ga"], "model": "The clean cell has 260 atoms and is 11.0 × 11.0 Å in the plane. It repeats 14 Å of amorphous InGaZnO₄ and 12 Å of amorphous HfO₂, with no vacuum. The periodic stack has 14 Å of amorphous InGaZnO₄ and 12 Å of amorphous HfO₂, with two abrupt interfaces and no hydrogen. Both glasses were melted and quenched together, with walls to keep their cations from mixing, on the learned potential NEP89, and then annealed on the learned potential PET-MAD, while a restraint kept the layers from polarising along the normal. This one was chosen from 8 that r²SCAN relaxed, by their energies, gaps, built-in fields and odd coordinations. r²SCAN aged it by keeping whichever of 280 local disturbances lowered it, and relaxed its atoms and its period at a fixed area. It is one model of many possible local structures.", "method": "Plane-wave PAW DFT in our DFT code, with waves that fade out about a cutoff of 510 eV and end at 561, the one k-point (¼, ¼, ¼) and 0.01 eV of Gaussian smearing. A model of springs sketched routes for this step, with its possible partners and the sides from which they meet. PET-MAD and another learned potential followed those, and proposed 4 routes. The meta-GGA r²SCAN took a single point at each one's top, and relaxed the ends of each, with all atoms free in a fixed lattice. It ran a climbing-image nudged elastic band of five inner images on 4 of them, and the one with about the lowest top is given, with a preference for the named bonds and for low ends. The screened hybrid HSE06 then relaxed that route's ends and band again. The values in the double range-separated hybrid HISS are single points on HSE06's structures. The values in r²SCAN+rVV10 and the GGA RPBE are single points on r²SCAN's structures. The periodic images of each stage's fitted dipole are removed by this study's own model of layered dielectrics. Every functional's start, top and end were solved with a search for lower electronic states. This is one step at one site of one model, and another mechanism can be lower. The energies have no vibrations, tunnelling or temperature.", "known_errors": "Against 10 measured activation energies of H₂'s reaction with dangling bonds and of the H's loss, with zero-point terms, HSE06 was 0.35 eV off on average (16% of their size). That missed our marks, but beat predicting no change between like cases. The others' mean misses were: HISS 0.36 eV (17%), r²SCAN 0.39 eV (18%). At the Si and Ge of a channel, its barriers counted from H₂ in the gas were on average 0.33 eV too low (21%), and its energies to free an H atom 0.48 eV too high (18%). Some of the measured barriers count from H₂ dissolved in the oxide, which could move that first error by 0.1 eV (6%) either way. Those are all in Si, SiGe, SiC or SiO₂, and no other material's, passivant's or step's energy was checked. In 162 cases drawn at random, a wider search from another seed found a top over 0.1 eV lower in r²SCAN for 11, by up to 1.05 eV (65% of its barrier). In 124 cases, VASP's r²SCAN barrier on the same structures differed by 0.01 eV on average (0.9%). A site alone was relaxed once from the clean stack's structure, with no search for lower forms. ", "notes": ["In HSE06 and r²SCAN the start's H₂ is stretched, so it is bound to the site and not free.", "In r²SCAN the start lies under 0.03 eV below the top, and so is hardly a minimum.", "In r²SCAN another route's start, with the reactants placed otherwise, lies 0.23 eV under this one's, so the barrier from there is that much higher.", "The two paths differ in whether Zn46–H261 changes, so some of the functionals' spread may come from that."], "conventions": "The reaction energy is the end's less the start's. Each is this route's own local minimum, with the reactants or the products side by side, and their lowest form can lie well under it. Atoms keep their numbers in the clean stack, but for added ones and the site's own H, which follow those, and z runs across the layers. Each near atom is given in one periodic image, so a bond may cross the cell's edge. An IAO charge is an atom's charge in our DFT code's intrinsic atomic orbitals.", "bonds_in_HSE06": {"broken": ["H261–H262"], "formed": ["In35–H262", "Zn46–H261"]}, "barrier_eV": {"HSE06": 0.07, "HISS": 0.08, "r²SCAN": 0.02, "r²SCAN+rVV10": 0.03, "RPBE": 0.07}, "reverse_barrier_eV": {"HSE06": 0.71, "HISS": 0.94, "r²SCAN": 0.63, "r²SCAN+rVV10": 0.61, "RPBE": 0.39}, "reaction_energy_eV": {"HSE06": -0.64, "HISS": -0.86, "r²SCAN": -0.6, "r²SCAN+rVV10": -0.58, "RPBE": -0.32}, "eV over the neutral site alone and H₂ in the gas": {"start": {"HSE06": 1.29, "HISS": 1.26, "r²SCAN": 1.16, "r²SCAN+rVV10": 1.04, "RPBE": 1.68}, "end": {"HSE06": 0.65, "HISS": 0.4, "r²SCAN": 0.56, "r²SCAN+rVV10": 0.45}}, "agreement_of_the_functionals": {"spread_of_the_barrier": "0.06 eV, or 86% of HSE06's barrier", "all_give_the_reaction_energy_one_sign": true}, "paths": {"HSE06": {"distance_along_it_angstrom": [0.0, 0.5, 1.0, 1.7, 2.08, 2.42], "uncorrected_energy_eV": [0.0, 0.02, 0.07, -0.12, -0.47, -0.62, -0.64], "lengths_angstrom": {"In35–H261": [3.26, 3.09, 2.95, 3.06, 3.28, 3.42, 3.43], "In35–H262": [2.49, 2.32, 2.05, 1.84, 1.73, 1.74, 1.75], "Zn46–H261": [1.99, 1.91, 1.77, 1.67, 1.6, 1.58, 1.58], "Hf149–H261": [2.16, 2.12, 2.07, 2.0, 1.96, 1.96, 1.96], "Hf155–H262": [3.66, 3.43, 3.23, 3.11, 2.93, 2.66, 2.54], "H261–H262": [0.78, 0.81, 0.93, 1.27, 1.66, 1.98, 2.11]}}, "r²SCAN": {"distance_along_it_angstrom": [0.0, 0.31, 0.62, 0.95, 1.73, 2.06], "uncorrected_energy_eV": [0.0, 0.01, 0.02, -0.11, -0.45, -0.59, -0.6], "lengths_angstrom": {"In35–H261": [3.14, 3.04, 2.96, 3.04, 3.28, 3.46, 3.48], "In35–H262": [2.37, 2.23, 2.07, 1.86, 1.74, 1.74, 1.75], "Zn46–H261": [1.94, 1.87, 1.78, 1.67, 1.59, 1.57, 1.57], "Hf149–H261": [2.13, 2.11, 2.08, 2.02, 1.96, 1.96, 1.96], "Hf155–H262": [3.49, 3.38, 3.26, 3.13, 2.94, 2.67, 2.58], "H261–H262": [0.79, 0.83, 0.91, 1.22, 1.64, 1.99, 2.09]}}}, "hydrogen's_vibrations_in_r²SCAN": {"moving_atoms_with_all_others_held": ["H261", "H262"], "harmonic_modes_per_cm": {"start": [400, 594, 734, 962, 1324, 3366], "top": [492, 748, 921, 1011, 1456, 1907], "end": [507, 586, 817, 898, 1744, 2033], "H₂ in the gas": [4437]}, "note": "The top's unstable mode needs atoms that are held here, so it isn't among these, and the top's zero-point term keeps a mode too many.", "zero_point_energy_to_add_eV": {"barrier": {"H": -0.052, "D": -0.037}, "top_over_H₂_in_the_gas": {"H": 0.13, "D": 0.09}, "reverse_barrier": {"H": -0.003, "D": -0.002}, "reaction_energy": {"H": -0.049, "D": -0.035}}}, "rates": {"about": "Estimates as (kT/h) exp(−barrier/kT), with any zero-point term above, and with no entropy or tunnelling. They are for atoms that already lie as at that end, so the supply of a reactant isn't in them. A barrier under 0.15 eV has none, nor has a path with no top between its ends, or an end that is held or that lies over a dip. The isotope ratio is from the harmonic partition functions of the modes above. An error of 0.1 eV is a factor of 18 at 125 °C, and of 6 at 400 °C.", "reverse at 125 °C": {"log10_per_second": {"HSE06": 4.0, "HISS": 1.1, "r²SCAN": 5.0, "r²SCAN+rVV10": 5.2, "RPBE": 8.0}, "spread_in_decades": 6.9, "rate_over_that_with_D_for_every_moving_H": 1.1}, "reverse at 400 °C": {"log10_per_second": {"HSE06": 7.9, "HISS": 6.1, "r²SCAN": 8.5, "r²SCAN+rVV10": 8.6, "RPBE": 10.2}, "spread_in_decades": 4.1, "rate_over_that_with_D_for_every_moving_H": 1.1}}, "electrons_in_HSE06": {"gap of amorphous InGaZnO₄, eV": 2.62, "start": {"iao_charges": {"H261": -0.01, "H262": 0.01, "Zn46": 1.46, "In35": 0.42, "Hf149": 1.41, "Hf155": 1.5}, "localised orbitals over the valence edge of amorphous InGaZnO₄": [{"eV": 2.29, "spin": "both", "filling": 1.0, "largest_shares": {"In35": 0.31, "H262": 0.11, "O186": 0.07, "O234": 0.06}}]}, "top": {"iao_charges": {"H261": -0.21, "H262": 0.0, "Zn46": 1.47, "In35": 0.58, "Hf149": 1.4, "Hf155": 1.5}, "localised orbitals over the valence edge of amorphous InGaZnO₄": [{"eV": 2.36, "spin": "both", "filling": 1.0, "largest_shares": {"In35": 0.2, "H262": 0.17, "H261": 0.14, "O186": 0.06}}]}, "end": {"iao_charges": {"H261": -0.45, "H262": -0.24, "Zn46": 1.43, "In35": 0.95, "Hf149": 1.42, "Hf155": 1.52}, "localised orbitals over the valence edge of amorphous InGaZnO₄": [{"eV": 1.07, "spin": "both", "filling": 1.0, "largest_shares": {"H261": 0.3, "O99": 0.11, "Zn46": 0.09, "H262": 0.08}}]}}, "ends_in_HSE06": {"start": [{"atom": "H261", "bonds_angstrom": {"H262": 0.78, "Hf149": 2.155}, "bond_angles_degrees": [84.1]}, {"atom": "H262", "bonds_angstrom": {"H261": 0.78}}, {"atom": "Zn46", "bonds_angstrom": {"O96": 1.878, "O99": 1.919, "O81": 1.962}, "bond_angles_degrees": [105.0, 119.0, 135.4]}, {"atom": "In35", "bonds_angstrom": {"O234": 2.205, "O134": 2.275, "O62": 2.37, "O103": 2.484}, "bond_angles_degrees": [75.6, 78.3, 86.2, 91.8, 98.6, 158.4]}, {"atom": "Hf149", "bonds_angstrom": {"O183": 1.95, "O256": 1.991, "O244": 2.009, "O207": 2.119, "O108": 2.126, "H261": 2.155}}, {"atom": "Hf155", "bonds_angstrom": {"O186": 2.094, "O189": 2.101, "O192": 2.112, "O256": 2.114, "O230": 2.137, "O125": 2.285, "O106": 2.309}}], "end": [{"atom": "H261", "bonds_angstrom": {"Zn46": 1.578, "Hf149": 1.957}, "bond_angles_degrees": [147.6]}, {"atom": "H262", "bonds_angstrom": {"In35": 1.748}}, {"atom": "Zn46", "bonds_angstrom": {"H261": 1.578, "O96": 1.935, "O99": 2.054, "O81": 2.055}, "bond_angles_degrees": [85.0, 86.9, 95.2, 107.9, 137.7, 157.0]}, {"atom": "In35", "bonds_angstrom": {"H262": 1.748, "O134": 2.101, "O234": 2.106, "O62": 2.223, "O103": 2.314, "O186": 2.482}}, {"atom": "Hf149", "bonds_angstrom": {"H261": 1.957, "O183": 1.991, "O256": 2.001, "O244": 2.037, "O108": 2.121, "O207": 2.136}}, {"atom": "Hf155", "bonds_angstrom": {"O189": 2.092, "O256": 2.104, "O186": 2.12, "O192": 2.123, "O230": 2.137, "O125": 2.235, "O106": 2.312}}]}, "near_atoms_in_HSE06_angstrom": {"start": {"H262": [-0.33, 0.48, -0.23], "H261": [-0.63, 1.08, -0.61], "In35": [0.08, -1.62, 1.05], "Zn46": [0.52, 2.16, 0.6], "Hf149": [-0.77, -0.3, -2.26], "O256": [-0.15, -1.99], "O207": [-2.49, -0.19, -1.03], "O81": [1.8, 1.7], "Zn50": [2.48, 0.16, 1.47], "O234": [-1.57, -0.92, 2.33], "O99": [0.84, 2.71, -1.21], "O103": [1.21, -0.43, 2.91], "O125": [3.08, 0.59, -0.47], "Zn54": [-0.46, 0.52, 3.18], "Hf155": [2.58, -1.52], "In27": [-2.87, 0.66, 1.52], "O96": [1.96, 2.12, 1.81], "O244": [-0.76, -2.29, -2.57], "O62": [-1.33, -3.2, -0.02], "O186": [1.45, -3.19, -0.61], "O230": [2.99, -1.68, 0.9], "O108": [-1.57, 1.61, -2.76], "O74": [-2.44, 3.18, -0.94], "O183": [-0.71, -0.29, -4.21], "O134": [0.59, -3.54, 2.17], "Zn44": [2.25, -3.8, 1.09], "O189": [2.48, -2.72, -2.91], "O106": [3.64, -0.4, -2.91], "Zn49": [1.6, 3.95, 2.5], "O192": [4.56, -2.26, -1.14]}, "top, those over 0.1 Å from the start": {"H262": [0.0, 0.0, 0.0], "H261": [-0.31, 0.77, -0.42], "In35": [0.1, -1.73, 1.1], "Zn46": [0.44, 2.08, 0.52], "Hf149": [-0.74, -0.24, -2.17], "O207": [-2.45, -0.12, -0.89], "In27": [-2.86, 0.63, 1.4], "O96": [1.88, 2.08], "Zn49": [1.54, 3.89, 2.44]}, "end, those over 0.1 Å from the start": {"H262": [0.64, -0.58, 0.18], "H261": [-0.57, 0.97, -0.57], "In35": [0.1, -1.85, 1.25], "Zn46": [0.39, 1.77, 0.4], "Hf149": [-0.75, -0.17, -2.15], "O207": [-2.49, -0.15, -0.91], "O81": [-1.15, 1.75], "O234": [-1.54, -0.98, 2.24], "O99": [0.92, 2.82, -1.29], "O103": [1.14, -0.56, 2.86], "In27": [-2.86, 0.63, 1.35], "O96": [1.79, 2.01, 1.71], "O244": [-0.77, -2.18, -2.47], "O62": [-1.29, -3.12, 0.07], "O186": [1.37, -3.06, -0.51], "O183": [-0.7, -0.21, -4.14], "O134": [0.61, -3.66, 2.2], "Zn44": [2.25, -3.92, 1.03], "Zn49": [1.45, 3.81, 2.33]}}, "other_routes_in_r²SCAN": ["Its top lies 0.11 eV over the given one's.", "Its top lies 0.11 eV over the given one's.", "Its top lies 0.11 eV over the given one's."], "run_times": ["r²SCAN relaxation in our DFT code (260 atoms): 120 s on 16 vCPUs (AMD EPYC).", "r²SCAN single point with a search for lower states in our DFT code, 5 runs (259 to 261 atoms): 162 to 257 s each on 32 vCPUs (AMD EPYC, Intel Xeon).", "sketches of the reaction's routes from a model of springs, 2 runs: 5 to 8 s each on 2 vCPUs (AMD EPYC).", "searches for saddles and their ends with a learned potential, and not DFT, 2 runs (261 atoms): 47 to 66 s each on one shared H100.", "r²SCAN single point in our DFT code, 7 runs (261 atoms): 69 to 257 s each on 16 vCPUs (AMD EPYC, Intel Xeon).", "r²SCAN relaxation of a reaction's end in our DFT code, 15 runs (259 to 261 atoms): 164 to 398 s each on 16 vCPUs (AMD EPYC, Intel Xeon).", "search of the reaction's routes with the learned potential PET-MAD, 2 runs (261 atoms): 824 to 836 s each on 16 vCPUs (Intel Xeon).", "r²SCAN elastic band in our DFT code, 6 runs (261 atoms): 849 to 1,708 s each on 32 vCPUs (Intel Xeon).", "HSE06 relaxation in our DFT code (260 atoms): 395 s on 32 vCPUs (AMD EPYC).", "HSE06 single point with a search for lower states in our DFT code (260 atoms): 70 s on one H100.", "HSE06 relaxation of a reaction's end in our DFT code, 3 runs (259 to 261 atoms): 21 to 24 s each on one H200.", "HSE06 elastic band in our DFT code (261 atoms): 122 s on one H200.", "HSE06 single point with a search for lower states in our DFT code, 4 runs (259 to 261 atoms): 60 to 73 s each on one H200.", "HISS single point with a search for lower states in our DFT code, 5 runs (259 to 261 atoms): 78 to 98 s each on one H200.", "RPBE single point with a search for lower states in our DFT code, 5 runs (259 to 261 atoms): 88 to 367 s each on 32 vCPUs (AMD EPYC, Intel Xeon).", "r²SCAN+rVV10 single point with a search for lower states in our DFT code, 5 runs (259 to 261 atoms): 98 to 222 s each on 32 vCPUs (AMD EPYC, Intel Xeon).", "r²SCAN displacements of hydrogen in our DFT code, 3 runs (261 atoms): 465 to 659 s each on 16 vCPUs (AMD EPYC, Intel Xeon)."]}